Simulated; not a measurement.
{"formula": "CsBe2(BO3)F2", "space_group": "R32", "property": "Seebeck coefficient against doping and temperature", "of": {"carriers": "holes"}, "method": {"name": "Boltzmann equation at a constant relaxation time, on r²SCAN's bands with spin–orbit coupling", "program": "The DFT code and BoltzTraP2 26.3.1", "known_error": "In our only tests with gaps over 1 eV in r²SCAN, on three oxides and TiCoSb, whose gaps reach 2.2 eV, it fell short of all 14 measured coefficients, typically by a third."}, "notes": ["BoltzTraP2 interpolated the bands from 87 k-points that symmetry leaves distinct, and misses further points near the edges by about 1 meV.", "Each mass is that of one parabolic band with as many holes and the same conductivity or Seebeck coefficient.", "While one sign of carrier conducts, the coefficient depends on how the relaxation time changes with energy, and not on its length. The second set of values has scattering in proportion to the density of states, which in doped crystals missed measurements by more, nearly always falling short, and sometimes had the wrong sign.", "Doping only moves the Fermi level in the static crystal's bands, which is crude at 10²¹ per cm³. Phonon drag and polarons are left out, and whether the crystal can be so doped or so heated isn't calculated.", "The remaining notes are on the crystal's structure and ground state.", "The gap in r²SCAN is typically 20 to 30% too narrow, by our tests."], "caution": "Some of these results are doubtful; see the notes after them.", "values": {"net_doping_per_cm3": [1e+18, 1e+19, 1e+20, 1e+21], "seebeck_coefficient_microvolt_per_K": {"300 K": [717, 519, 322, 132], "600 K": [787, 588, 390, 195], "900 K": [830, 632, 433, 237]}, "seebeck_coefficient_with_scattering_by_density_of_states_microvolt_per_K": {"300 K": [664, 466, 274, 104], "600 K": [745, 547, 349, 156], "900 K": [791, 592, 394, 198]}, "seebeck_coefficient_by_axis_microvolt_per_K": {"a": {"300 K": [718, 520, 322, 132], "600 K": [786, 588, 390, 195], "900 K": [829, 631, 433, 236]}, "c": {"300 K": [654, 456, 265, 152], "600 K": [820, 622, 426, 249], "900 K": [880, 682, 484, 291]}}, "conductivity_over_relaxation_time_1e18_per_ohm_m_s": {"300 K": [0.0077, 0.077, 0.76, 7.0], "600 K": [0.0058, 0.058, 0.58, 5.3], "900 K": [0.0043, 0.043, 0.43, 4.0]}, "conductivity_over_relaxation_time_by_axis_1e18_per_ohm_m_s": {"a": {"300 K": [0.011, 0.11, 1.1, 10], "600 K": [0.0086, 0.086, 0.86, 7.9], "900 K": [0.0064, 0.064, 0.64, 6.0]}, "c": {"300 K": [0.00027, 0.0027, 0.025, 0.15], "600 K": [0.00019, 0.0019, 0.019, 0.18], "900 K": [0.00017, 0.0017, 0.017, 0.17]}}, "fermi_level_below_the_valence_band_top_eV": {"300 K": [-0.15, -0.09, -0.03, 0.05], "600 K": [-0.36, -0.24, -0.12, 0.01], "900 K": [-0.6, -0.42, -0.24, -0.05]}, "conductivity_mass_in_electron_masses": {"300 K": [3.7, 3.7, 3.7, 4.0], "600 K": [4.8, 4.8, 4.9, 5.3], "900 K": [6.5, 6.5, 6.5, 7.0]}, "seebeck_mass_in_electron_masses": {"300 K": [5.7, 5.7, 5.6, 5.1], "600 K": [4.8, 4.8, 4.8, 4.6], "900 K": [4.5, 4.5, 4.5, 4.4]}, "highest_power_factor_over_relaxation_time_1e10_W_per_m_K2_s": {"300 K": 13, "600 K": 20, "900 K": 23}, "doping_at_that_power_factor_per_cm3": {"300 K": 6e+20, "600 K": 1e+21, "900 K": 1e+21}, "seebeck_coefficient_at_that_power_factor_microvolt_per_K": {"300 K": 172, "600 K": 195, "900 K": 237}, "gap_of_these_bands_eV": 6.67}, "structure": {"cell": {"a": 4.459, "c": 21.36}, "sites": [["Cs", "3a", 0, 0, 0], ["Be", "6c", 0, 0, 0.1925], ["B", "3b", 0, 0, 0.5], ["O", "9e", 0.3079, 0, 0.5], ["F", "6c", 0, 0, 0.2642]], "relaxed_in": "r²SCAN", "starting_structure": "a measured one from the Crystallography Open Database"}, "ground_state": {"method": "r²SCAN", "program": "dft", "energy_above_hull_meV_per_atom": 0, "magnetic_order": "none"}, "notes_on_the_results": {"notes": ["The bands have a gap of 6.67 eV, against a gap of 6.67 eV without spin–orbit coupling.", "Within 0.3 eV of their top, the valence bands have maxima at the zone-boundary point k = (0, 0, 1.5) (one valley, shared by 2 bands). Here k is in the reciprocal axes of the conventional cell. Valleys with a barrier of under 15 meV between them count as one.", "The values without an axis are for grains of all orientations side by side. It can conduct under 5% as well along c as it does at best, so the coefficient there is of little use.", "The highest power factor is sought among the dopings of 10¹⁷ to 10²¹ per cm³ that give the coefficient the carriers' own sign, and leave the Fermi level within 0.5 eV of the gap. At 600 and 900 K it is still rising at one of those limits."]}, "run_times": {"this_property": ["r²SCAN+SOC single point with band energies, 3 runs (9 atoms, 108 k-points): from 5 s (bands at 18 k-points) to 9 s (bands at 51 k-points) on 16 vCPUs (AMD EPYC), summing to 22 s.", "BoltzTraP2, band interpolation and Boltzmann transport (9 atoms, 12 bands, 87 irreducible k-points): 8 s on 4 vCPUs (Intel Xeon).", "BoltzTraP2, band interpolation and search for valleys (9 atoms, 12 bands, 87 irreducible k-points): 3 s on 4 vCPUs (Intel Xeon).", "Together these used 6.6 vCPU-minutes."]}}